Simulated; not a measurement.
{"title": "PH₂C(CH₃)₃(g) → PHC(CH₃)₃* + H*, at the two atoms of one dimer (bare Ge and bare Ge) on otherwise H-covered Ge(001)-2×1", "sort": "dissociative adsorption", "process": "epitaxy on Ge from the vapour, or its doping, pretreatment or contamination", "equation": "PH₂C(CH₃)₃(g) → PHC(CH₃)₃* + H*", "surface": "H-covered Ge(001)-2×1: rows of dimers, eight to a cell. Each dangling bond bears H, except at the reacting site. The site is the two atoms of one dimer (Ge and Ge), which are bare. What it costs to uncover a site isn't counted. In the equation, * marks a group on the surface.", "molecules": ["tert-butylphosphine"], "series": [{"series": "dissociative adsorption, as the reaction changes (crystal: Ge; face: (001)-2×1; cover of the other sites: H; at the two atoms of one dimer (bare Ge and bare Ge))", "what_changes": "the reaction", "here": "PH₂C(CH₃)₃(g) → PHC(CH₃)₃* + H*"}, {"series": "dissociative adsorption, as the crystal changes (reaction: PH₂C(CH₃)₃(g) → PHC(CH₃)₃* + H*; face: (001)-2×1; cover of the other sites: H; site: the two atoms of one dimer)", "what_changes": "the crystal", "here": "Ge, at the two atoms of one dimer (bare Ge and bare Ge)"}, {"series": "dissociative adsorption, as the cover of the other sites changes (reaction: PH₂C(CH₃)₃(g) → PHC(CH₃)₃* + H*; crystal: Ge; face: (001)-2×1; at the two atoms of one dimer (bare Ge and bare Ge))", "what_changes": "the cover of the other sites", "here": "H"}, {"series": "dissociative adsorption, as the face changes (reaction: PH₂C(CH₃)₃(g) → PHC(CH₃)₃* + H*; crystal: Ge; cover of the other sites: H)", "what_changes": "the face", "here": "(001)-2×1, at the two atoms of one dimer (bare Ge and bare Ge)"}], "method": {"slab": "The slab has 7 atomic layers, and was built at the bulk's r²SCAN+rVV10 lattice constants. Its lowest two layers are held, as is the underside's ending of H. The top's reconstruction and cover were chosen, and weren't tested against others. For this record DFT relaxed all but the 64 held atoms of the slab's 158 (Ge₁₁₂H₄₆), in a periodic cell of 16.00 by 16.00 Å at 90° (2.56 nm²) that is 27.5 Å high.", "dft": "Plane-wave PAW DFT in our DFT code, with a cutoff of 510 eV (around which the plane waves fade out), the single k-point (0.25, 0.25), Gaussian smearing of 0.02 eV and a dipole correction. Each gas is one molecule in a box, at the same cutoff. Structures were converged on r²SCAN+rVV10's own forces, to 0.03 eV/Å unless a doubt says otherwise, by our optimiser, in which a learned potential only chooses the next point. Each energy is then a single point with a search for lower electronic states, magnetic ones included. The values in HSE06-D3(BJ), rev-vdW-DF2 and RPBE are such single points on r²SCAN+rVV10's structures, and not those methods' own minima or saddles. RPBE has no dispersion term, so can put a state that dispersion binds, as it does a large adsorbed molecule, far too high.", "search": "Paths were searched with the potential PET-MAD (PET-MAD-S 1.6, learned from r²SCAN without spin), with D3(BJ) added. From 2 choices of reacting atoms it relaxed 112 poses with the bonds half made, tried to climb from 16 of them to saddles, and drove the bonds from 10 other starts, and found 25 paths, repeats included. 3 of the lowest paths were then tried in DFT. The record gives one that runs downhill from the gas if there is one, and otherwise the lowest, preferring those without side reactions. Each saddle has a negative curvature in DFT, and was followed down on both sides. A lower path, or another reaction altogether, may exist. Any barrier between the gas and the path's start wasn't searched for in DFT.", "clusters": "A value “on a cluster” is the slab's in HSE06-D3(BJ), plus the named method's less HSE06-D3(BJ)'s on C4H23Ge9P, which is cut from each structure around the reacting atoms, with H on its 12 cut bonds. A gas is its own cluster. Those runs are our DFT code's, all-electron and scalar-relativistic, with the functionals in x2c-TZVPPall with added diffuse functions, and with no counterpoise correction. Whatever the cluster leaves out, such as most of a molecule's binding by dispersion, stays the hybrid's. As a test of the cut, the change from r²SCAN+rVV10 to HSE06-D3(BJ) in the barrier differs by 0.02 eV between cluster and slab, or 3% of that value.", "zero_point_terms": "They are harmonic, from the vibrations of 10 atoms at and around the reacting bonds, with all the others held. Each is for r²SCAN+rVV10's own states, and needn't suit a method whose value is between others. None is given for a value whose free molecule isn't wholly among those atoms.", "warnings": "The optimiser's points go through the program's interface for dynamics, which can warn of a trajectory's energy whenever the search jumps to an unrelated structure. A real change of electronic state at a given structure shows against its single point, and is then listed as a doubt."}, "known_errors": ["This sort of step missed our check against measurements. Against 3 measured activation energies of hydrides' and HCl's sticking on Si(001) and Ge(001), with zero-point terms added and the lowest of our mechanisms for each, r²SCAN+rVV10 was off by 0.33 eV on average (98% of their mean size), and too low in each. On the same structures the error was 0.26 eV (77%) in HSE06-D3(BJ), 0.21 eV (62%) in rev-vdW-DF2, 0.19 eV (57%) in RPBE. An apparent activation energy of sticking is only a rough measure of the saddle's energy from the gas.", "In 94 random steps of this kind, a second search with two to four times the tries found a path more than 0.1 eV lower, or one with no barrier, in 6, where barriers averaged 1.0 eV. Six slower ones hadn't ended, and neither search can find a mechanism that wasn't among its routes.", "On our structures, mostly of non-metals, VASP's single points repeated 133 of r²SCAN+rVV10's barriers to 0.008 eV on average (1% of their mean size), and 159 reaction energies to 0.012 eV (1%). A finer k-mesh moved such values by under 0.01 eV on average (under 1%), and by 0.17 eV at most.", "Energies are electronic ones, extrapolated to no smearing, with no zero-point, thermal or entropy terms and no spin–orbit coupling. They hold for this slab and coverage, and the slab's size wasn't varied for this case."], "reacting_bonds": {"site_and_mechanism": "PHC(CH₃)₃ goes to a surface Ge atom and H to the other", "bonds_to_form": ["P159–Ge11", "H173–Ge12"], "bonds_to_break": ["P159–H173"]}, "outcome": "One saddle was found on the path.", "values": [{"quantity": "barrier", "definition": "The energy of the saddle less that of the path's start.", "eV": {"r²SCAN+rVV10": 0.81, "HSE06-D3(BJ)": 0.91, "rev-vdW-DF2": 0.83, "RPBE": 0.74, "ωB97M-V on a cluster": 1.18}, "agreement": "The slab's 3 methods with dispersion span 0.10 eV, or 12% of r²SCAN+rVV10's value.", "zero_point_term_to_add_eV": {"r²SCAN+rVV10": -0.11}}, {"quantity": "saddle's energy from the gas", "definition": "The energy of the saddle less that of the reactants apart. It's negative where the saddle lies below the gas's level.", "eV": {"r²SCAN+rVV10": -0.69, "HSE06-D3(BJ)": -0.75, "rev-vdW-DF2": -0.44, "RPBE": 0.33, "ωB97M-V on a cluster": -0.36}, "agreement": "The slab's 3 methods with dispersion agree on the sign, and span 0.31 eV, or 45% of r²SCAN+rVV10's value. RPBE, without dispersion, has the opposite sign to r²SCAN+rVV10."}, {"quantity": "reverse barrier", "definition": "The energy of the saddle less that of the path's end.", "eV": {"r²SCAN+rVV10": 1.23, "HSE06-D3(BJ)": 1.28, "rev-vdW-DF2": 1.07, "RPBE": 0.98, "ωB97M-V on a cluster": 1.65}, "agreement": "The slab's 3 methods with dispersion span 0.21 eV, or 17% of r²SCAN+rVV10's value.", "zero_point_term_to_add_eV": {"r²SCAN+rVV10": -0.06}}, {"quantity": "adsorption energy", "definition": "The energy of the path's start less that of the reactants apart. It's negative where the gas binds. In that state Ge11–P159 formed already, though none of the step's bonds has parted. Only places near the reacting sites were searched.", "eV": {"r²SCAN+rVV10": -1.51, "HSE06-D3(BJ)": -1.66, "rev-vdW-DF2": -1.27, "RPBE": -0.41, "ωB97M-V on a cluster": -1.54}, "agreement": "The slab's 3 methods with dispersion agree on the sign, and span 0.39 eV, or 26% of r²SCAN+rVV10's value. RPBE, without dispersion, has the same sign as r²SCAN+rVV10."}, {"quantity": "reaction energy", "definition": "The energy of the path's end less that of the reactants apart. It's negative where the step releases energy. The product is the minimum in which this path ends, and may not be the lowest.", "eV": {"r²SCAN+rVV10": -1.92, "HSE06-D3(BJ)": -2.03, "rev-vdW-DF2": -1.51, "RPBE": -0.65, "ωB97M-V on a cluster": -2.01}, "agreement": "The slab's 3 methods with dispersion agree on the sign, and span 0.52 eV, or 27% of r²SCAN+rVV10's value. RPBE, without dispersion, has the same sign as r²SCAN+rVV10."}], "rate_constants": {"about": "log₁₀ of rates in s⁻¹ over one saddle at one site, by harmonic transition-state theory. Each takes its method's energies, and r²SCAN+rVV10's quantum vibrations of the atoms that the zero-point terms cover, with those under 50 cm⁻¹ raised to that. The spread is that of the methods with dispersion. It isn't the whole error, since tunnelling, other paths, anharmonic motion and the other atoms' entropy are left out. None is given where a barrier is too low for the theory, or from a molecule that the method binds by under 3kT. They haven't been checked against measurements, and aren't rates of growth or etching.", "tables": [{"of": "From the path's start over the saddle. The molecule can desorb instead, so this doesn't rank gases by how readily they react.", "rates": [{"celsius": 300, "log10_per_second": {"r²SCAN+rVV10": 6.4, "HSE06-D3(BJ)": 5.5, "rev-vdW-DF2": 6.2, "RPBE": 7.0, "ωB97M-V on a cluster": 3.2}, "spread_in_decades": 3.2}, {"celsius": 400, "log10_per_second": {"r²SCAN+rVV10": 7.4, "HSE06-D3(BJ)": 6.6, "rev-vdW-DF2": 7.2, "RPBE": 7.9, "ωB97M-V on a cluster": 4.6}, "spread_in_decades": 2.8}, {"celsius": 500, "log10_per_second": {"r²SCAN+rVV10": 8.1, "HSE06-D3(BJ)": 7.4, "rev-vdW-DF2": 7.9, "RPBE": 8.6, "ωB97M-V on a cluster": 5.7}, "spread_in_decades": 2.4}]}, {"of": "Backwards from the path's end over the saddle.", "rates": [{"celsius": 300, "log10_per_second": {"r²SCAN+rVV10": 2.6, "HSE06-D3(BJ)": 2.1, "rev-vdW-DF2": 3.9, "RPBE": 4.7, "ωB97M-V on a cluster": -1.1}, "spread_in_decades": 5.0}, {"celsius": 400, "log10_per_second": {"r²SCAN+rVV10": 4.1, "HSE06-D3(BJ)": 3.7, "rev-vdW-DF2": 5.3, "RPBE": 6.0, "ωB97M-V on a cluster": 1.0}, "spread_in_decades": 4.3}, {"celsius": 500, "log10_per_second": {"r²SCAN+rVV10": 5.3, "HSE06-D3(BJ)": 4.9, "rev-vdW-DF2": 6.3, "RPBE": 6.9, "ωB97M-V on a cluster": 2.5}, "spread_in_decades": 3.8}]}]}, "states": {"about": "All of these are r²SCAN+rVV10's, unless a key names another method. An atom's number is its place in the cell, and a bonded neighbour is any atom within about 1.3 times the sum of the covalent radii, which at a saddle can be a mere contact. Energies count from the surface before the step, with any arriving gas far away. An imaginary wavenumber is from DFT's curvature along a direction that the optimiser's model gave, so its size is a lower limit. Stiff vibrations are the harmonic ones above 1300 cm⁻¹, of the atoms around the reacting bonds alone. Bader's charges are left out where their basins were doubtful, and on a slab with covalent bonds between like atoms, where their signs can mislead. Löwdin's are on another scale, and are too positive by the electrons that their orbitals miss, as their mean shows. A slab's gap and edges are those of the whole thin slab at its k-points, surface states and underside included, so they aren't the material's own. Those points omit Γ, so they can overstate even the slab's gap, and serve only to compare states. Where a molecule has no bound empty level, its LUMO is a state of its box. The dipole is the whole cell's, and is positive where its positive end is on top.", "in_order": [{"state": "the surface before the step", "is": "a minimum", "bonded_neighbours_Å": {"Ge11": "Ge23 2.43, Ge27 2.44, Ge12 2.50", "Ge12": "Ge11 2.50, Ge28 2.52, Ge24 2.52"}, "loewdin_charges_e": {"Ge11": 0.21, "Ge12": -0.1, "mean of all atoms": 0.03}, "gap_eV": {"r²SCAN+rVV10": 1.12, "HSE06-D3(BJ)": 1.5}, "band_edges_from_the_vacuum_eV": {"r²SCAN+rVV10": {"highest_filled": -5.08, "lowest_empty": -3.97}, "HSE06-D3(BJ)": {"highest_filled": -5.24, "lowest_empty": -3.74}}, "dipole_e_Å": 0.15}, {"state": "the arriving gas", "is": "a molecule of PC₄H₁₁", "lengths_Å": {"P159–H173": 1.42}, "stiff_vibrations_per_cm": [2367, 2375], "bonded_neighbours_Å": {"P159": "H174 1.42, H173 1.42, C160 1.88", "H173": "P159 1.42"}, "loewdin_charges_e": {"P159": 0.2, "H173": 0.01, "mean of all atoms": 0.03}, "homo_lumo_gap_eV": {"r²SCAN+rVV10": 5.8, "HSE06-D3(BJ)": 6.06}}, {"state": "the path's start", "is": "a minimum", "energy_eV": -1.51, "lengths_Å": {"P159–Ge11": 2.37, "H173–Ge12": 3.53, "P159–H173": 1.41}, "stiff_vibrations_per_cm": [2432, 2451], "bonded_neighbours_Å": {"Ge11": "P159 2.37, Ge23 2.46, Ge27 2.46, Ge12 2.57", "Ge12": "Ge28 2.51, Ge24 2.51, Ge11 2.57", "P159": "H173 1.41, H174 1.41, C160 1.85, Ge11 2.37", "H173": "P159 1.41"}, "loewdin_charges_e": {"Ge11": 0.03, "Ge12": -0.18, "P159": 0.59, "H173": 0.05, "mean of all atoms": 0.03}, "gap_eV": {"r²SCAN+rVV10": 1.68, "HSE06-D3(BJ)": 2.06}, "dipole_e_Å": 0.92}, {"state": "the saddle", "is": "a saddle", "energy_eV": -0.69, "lengths_Å": {"P159–Ge11": 2.33, "H173–Ge12": 1.99, "P159–H173": 1.63}, "angles_deg": {"H173–P159–Ge11": 84, "P159–H173–Ge12": 119}, "imaginary_wavenumber_per_cm": 768, "stiff_vibrations_per_cm": [1322, 2409], "bonded_neighbours_Å": {"Ge11": "P159 2.33, Ge27 2.43, Ge23 2.44, Ge12 2.53", "Ge12": "Ge24 2.48, Ge28 2.48, Ge11 2.53", "P159": "H174 1.41, H173 1.63, C160 1.89, Ge11 2.33", "H173": "P159 1.63"}, "loewdin_charges_e": {"Ge11": 0.03, "Ge12": -0.11, "P159": 0.37, "H173": 0.05, "mean of all atoms": 0.03}, "gap_eV": {"r²SCAN+rVV10": 1.69, "HSE06-D3(BJ)": 2.06}, "dipole_e_Å": 0.68}, {"state": "the path's end", "is": "a minimum", "energy_eV": -1.92, "lengths_Å": {"P159–Ge11": 2.32, "H173–Ge12": 1.54, "P159–H173": 3.35}, "stiff_vibrations_per_cm": [2044, 2345], "bonded_neighbours_Å": {"Ge11": "P159 2.32, Ge23 2.46, Ge27 2.47, Ge12 2.50", "Ge12": "H173 1.54, Ge28 2.44, Ge24 2.44, Ge11 2.50", "P159": "H174 1.42, C160 1.88, Ge11 2.32", "H173": "Ge12 1.54"}, "loewdin_charges_e": {"Ge11": 0.06, "Ge12": 0.09, "P159": 0.17, "H173": -0.02, "mean of all atoms": 0.03}, "gap_eV": {"r²SCAN+rVV10": 1.78, "HSE06-D3(BJ)": 2.17}, "dipole_e_Å": 0.33}]}, "structures": {"about": "Positions in Å of the reacting groups and the atoms that hold them, with the vacuum along +z. The slab is periodic in its plane, so two bonded atoms may be printed a cell apart. The minima and saddles are r²SCAN+rVV10's.", "the path's start": "Ge11 9.01 8.00 15.16; Ge12 11.52 8.00 15.72; Ge23 8.12 5.97 14.07; Ge24 11.89 6.11 14.11; Ge27 8.13 10.03 14.07; Ge28 11.89 9.89 14.11; P159 8.46 8.03 17.47; C160 6.77 8.03 18.21; C161 6.06 9.29 17.72; H162 5.05 9.33 18.15; H163 6.59 10.19 18.03; H164 5.96 9.30 16.63; C165 6.07 6.75 17.73; H166 5.07 6.70 18.15; H167 5.98 6.73 16.64; H168 6.61 5.86 18.04; C169 6.90 8.03 19.73; H170 5.89 8.03 20.17; H171 7.42 7.14 20.10; H172 7.42 8.92 20.09; H173 9.13 6.96 18.10; H174 9.11 9.13 18.06", "the saddle": "Ge11 8.85 8.02 15.14; Ge12 11.35 7.99 15.55; Ge23 8.10 5.96 14.07; Ge24 11.88 6.05 14.10; Ge27 8.10 10.05 14.04; Ge28 11.89 9.95 14.12; P159 8.88 8.07 17.47; C160 7.27 7.92 18.44; C161 6.40 9.12 18.05; H162 5.44 9.05 18.56; H163 6.87 10.07 18.32; H164 6.20 9.13 16.97; C165 6.59 6.61 18.05; H166 5.65 6.51 18.59; H167 6.37 6.58 16.98; H168 7.21 5.75 18.30; C169 7.58 7.95 19.94; H170 6.65 7.90 20.51; H171 8.21 7.11 20.23; H172 8.09 8.88 20.22; H173 10.46 7.68 17.30; H174 9.20 9.43 17.68", "the path's end": "Ge11 8.80 7.99 15.38; Ge12 11.29 8.00 15.29; Ge23 8.13 6.00 14.09; Ge24 11.90 5.99 14.05; Ge27 8.12 9.99 14.11; Ge28 11.89 10.01 14.05; P159 8.63 7.71 17.68; C160 6.83 7.95 18.18; C161 6.21 9.21 17.59; H162 5.19 9.34 17.97; H163 6.78 10.10 17.87; H164 6.15 9.17 16.50; C165 6.08 6.70 17.74; H166 5.05 6.73 18.11; H167 6.03 6.62 16.64; H168 6.55 5.79 18.12; C169 6.84 8.04 19.71; H170 5.81 8.12 20.07; H171 7.28 7.15 20.16; H172 7.39 8.91 20.06; H173 11.84 8.00 16.73; H174 9.09 9.03 17.96"}, "run_times": ["relaxations with the learned potential PET-MAD and D3(BJ) (158 atoms): 27 s on 8 vCPUs (Intel Xeon).", "search for the step's paths with the learned potential PET-MAD and D3(BJ) (174 atoms): 1,603 s on 16 vCPUs (AMD EPYC).", "r²SCAN+rVV10 relaxation in our DFT code, with the learned potential PET-MAD choosing the steps, 4 runs (158 to 174 atoms): 108 to 531 s each on 16 vCPUs (AMD EPYC, Intel Xeon 6975P-C).", "r²SCAN+rVV10 single point in our DFT code, with a search for lower electronic states, 7 runs (158 to 174 atoms): 316 to 964 s each on 16 vCPUs (AMD EPYC, Intel Xeon).", "r²SCAN+rVV10 relaxation of a molecule in our DFT code, with the learned potential PET-MAD choosing the steps (16 atoms): 19 s on 8 vCPUs (AMD EPYC).", "r²SCAN+rVV10 single point of a molecule in our DFT code, with a search for lower electronic states (16 atoms): 26 s on 8 vCPUs (AMD EPYC).", "r²SCAN+rVV10 search for saddles and their ends in our DFT code, with the learned potential PET-MAD choosing the steps (174 atoms): 5,989 s on 16 vCPUs (Intel Xeon Platinum 8259CL).", "rev-vdW-DF2 single point of a molecule in our DFT code, with a search for lower electronic states (16 atoms): 16 s on 8 vCPUs (AMD EPYC).", "RPBE single point of a molecule in our DFT code, with a search for lower electronic states (16 atoms): 11 s on 8 vCPUs (AMD EPYC).", "HSE06-D3(BJ) single point of a molecule in our DFT code, with a search for lower electronic states (16 atoms): 23 s on 8 vCPUs (AMD EPYC).", "rev-vdW-DF2 single point in our DFT code, with a search for lower electronic states (158 atoms): 143 s on 16 vCPUs (AMD EPYC).", "RPBE single point in our DFT code, with a search for lower electronic states (158 atoms): 138 s on 16 vCPUs (AMD EPYC).", "HSE06-D3(BJ) single point in our DFT code, with a search for lower electronic states (158 atoms): 40 s on one H200.", "rev-vdW-DF2 single points on 3 structures in our DFT code, with a search for lower electronic states (174 atoms): 957 s on 16 vCPUs (Intel Xeon 6975P-C).", "RPBE single points on 3 structures in our DFT code, with a search for lower electronic states (174 atoms): 747 s on 16 vCPUs (AMD EPYC).", "a run of our DFT code that needed more memory (174 atoms): 1,090 s on 16 vCPUs (Intel Xeon).", "HSE06-D3(BJ) single points on 3 structures in our DFT code, with a search for lower electronic states (174 atoms): 5,123 s on 32 vCPUs (Intel Xeon).", "r²SCAN+rVV10 force constants by finite differences in our DFT code, 4 runs (158 to 174 atoms): 803 to 5,323 s each on 16 vCPUs (AMD EPYC, Intel Xeon).", "r²SCAN+rVV10 force constants by finite differences in our DFT code (16 atoms): 73 s on 8 vCPUs (AMD EPYC).", "single points of a molecule or a capped cluster in HSE06-D3(BJ), ωB97M-V, r²SCAN+rVV10, in a triple-zeta basis, in our DFT code, 2 runs (16 to 21 atoms): 13 to 26 s each on 8 vCPUs (AMD EPYC).", "single points of a molecule or a capped cluster in HSE06-D3(BJ), ωB97M-V, r²SCAN+rVV10, in a triple-zeta basis, in our DFT code, 3 runs (37 atoms): 40 to 66 s each on 16 vCPUs (AMD EPYC, Intel Xeon)."]}